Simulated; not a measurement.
{"formula": "ThNiSi", "space_group": "I4_1md", "property": "electron–phonon coupling and superconductivity", "method": {"name": "Harmonic phonons and their coupling to the electrons by linear response in r²SCAN, without spin–orbit coupling, and then the isotropic Eliashberg equations, with an assumed μ* of 0.13, the conventional value (arXiv:cond-mat/9604124), which we take at the phonons' root mean square energy", "program": "dft", "known_error": "In our tests on 39 superconductors it gave 0.3 to 5.5 times the measured transition temperature, and typically 1.3 times, on 20 its λ was typically 1.5 times the value inferred from experiment, and a few metals that hardly superconduct, or don't, got transitions of up to 12 K."}, "notes": ["The mesh of phonons stands for a supercell 11 Å wide. The electrons' smearing of 0.4 eV, with which the phonons were calculated, can hide a weak charge-density wave. For the sums over the Fermi surface, the phonons and their coupling were interpolated onto a much denser mesh.", "Spin fluctuations are left out, and if they are strong here they would lower the transition, or remove it. Spin–orbit coupling is left out, which may matter with Th.", "In our test, V and two compounds of Ni got three to five times their measured transitions, and other crystals that are rich in V, Cr or Ni may too.", "Our own script gets the gap at 0 K, which is Δ and not 2Δ, from the isotropic transition by Mitrović's fit, the coherence length from that gap, and the penetration depth from λ and the plasma energy, as means over directions for a crystal without defects."], "structure": {"cell": {"a": 4.085, "c": 13.956}, "sites": [["Th", "4a", 0, 0, 0], ["Ni", "4a", 0, 0, 0.4104], ["Si", "4a", 0, 0, 0.5801]], "relaxed_in": "r²SCAN", "starting_structure": "a calculated one from the Materials Project"}, "values": {"electron_phonon_coupling_lambda": 0.61, "lambda_by_the_element_that_moves": {"Th": 0.3, "Ni": 0.18, "Si": 0.12}, "three_lowest_branches_share_of_lambda_percent": 26, "most_strongly_coupled_share_of_the_zone_that_gives_half_of_lambda_percent": 44, "superconducting_temperature_K": 2.3, "superconducting_temperature_at_other_mu_star_K": {"0.10": 3.3, "0.16": 1.5}, "superconducting_temperature_anisotropic_K": 2.3, "superconducting_temperature_by_mcmillans_formula_K": 2.6, "superconducting_temperature_by_allen_and_dynes_formula_K": 2.7, "superconducting_gap_meV": 0.35, "gap_spread_percent": 22, "london_penetration_depth_nm": 82, "coherence_length_nm": 110, "sommerfeld_coefficient_with_phonon_enhancement_mJ_per_K2_per_mol_of_formula_units": 9.0, "states_of_both_spins_at_fermi_level_per_eV_per_atom": 0.79, "plasma_energy_eV": 3.1, "root_mean_square_fermi_speed_1e6_m_per_s": 0.3, "coupling_weighted_logarithmic_mean_phonon_energy_meV": 13, "coupling_weighted_root_mean_square_phonon_energy_meV": 18, "lambda_times_mean_square_phonon_energy_meV2": 210, "phonon_energy_below_which_half_of_lambda_lies_meV": 12, "highest_phonon_energy_meV": 44}, "ground_state": {"method": "r²SCAN", "program": "dft", "energy_above_hull_meV_per_atom": 0, "magnetic_order": "none"}, "notes_on_the_results": {"notes": ["The anisotropic transition temperature is from equations that let the gap vary over the Fermi surface, and follow the density of states away from the Fermi level. At a quarter of that temperature, the middle 90% of the states at the Fermi level have gaps of 0.31 to 0.39 meV, a spread of 22% of their mean.", "With an eighth of the points on the mesh for the Fermi surface, λ comes out within 1%, and the transition within 0.1 K. The full mesh's density of states is within 3% of the converged one. The phonons' own mesh wasn't refined. The phonons were calculated directly at none of the wavevectors that would double the primitive cell, so an instability there could be missed."]}, "run_times": {"this_property": ["r²SCAN single point, 2 runs (6 atoms): 9 s (72 k-points) and 24 s (800 k-points) on 4 vCPUs (Intel Xeon).", "r²SCAN relaxation (6 atoms, 400 k-points, 2 steps): 21 s on 4 vCPUs (Intel Xeon).", "r²SCAN DFPT electron–phonon coupling with its ground state, Boltzmann resistivity and Eliashberg equations (6 atoms, 243 k-points, 9-point q-mesh, 4,608-point fine k- and q-mesh): 65 min on 16 vCPUs (Intel Xeon).", "Together these used 17 vCPU-hours."]}}